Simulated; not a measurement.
{"formula": "V2MnRh", "space_group": "P4/mmm", "property": "optical response and colour of a metal", "method": {"name": "r²SCAN", "program": "dft", "known_error": "In our tests on 21 metals, its reflectance near 633 nm missed the measured one by 4 percentage points in the median, but by 19 to 28 in copper, TiN and AuAl₂, and in an earlier test by 38 in VN."}, "notes": ["The spectrum is that of independent particles, without local fields or spin–orbit coupling. The free electrons' damping isn't calculated, but taken as 0.1 eV. The transitions between bands are smeared by 0.1 eV, and their lifetimes, which would smooth peaks and dips, are left out.", "A reflectance is a flat surface's at normal incidence, and the colour is that of its mirror reflection in daylight. They and ε are means over polarisations. The film is free-standing and has that mean ε, and the sunlight is AM1.5G. The sphere is far smaller than the wavelength, and a value for a range is a mean over photon energy. The dip is the lowest clear local minimum from 390 to 750 nm, and its place is only rough.", "These are the figures of the magnetic order that is given, and can change much with that order. The plasma energy and colour can be far off if the moments are false.", "The lowest plasmon is taken as the first energy at which ε₁ rises through zero with an ε₂ under 2, or under 5 if that zero is sharp. The strongest peak of energy loss can lie far higher. Over 8 eV ε₁ often grazes zero, so the plasmon can be many eV wide, and another zero could have counted. Its energy hasn't been tested against measurement.", "The remaining notes are on the crystal's structure and ground state.", "r²SCAN can give a metal moments that are too large, or that the real one lacks, and can choose the wrong order.", "r²SCAN's large moments on V made several metals' volumes over 5% too large in our tests."], "structure": {"cell": {"a": 2.961, "c": 6.165}, "sites": [["V", "2g", 0, 0, 0.2395], ["Mn", "1c", 0.5, 0.5, 0], ["Rh", "1d", 0.5, 0.5, 0.5]], "relaxed_in": "r²SCAN", "starting_structure": "a calculated one from the Alexandria database"}, "values": {"unscreened_plasma_energy_of_free_electrons_eV": 4.99, "least_unscreened_plasma_energy_over_polarisations_eV": 4.83, "polarisation_of_plasmon_and_onset": "none, as they are those of the mean ε", "lowest_plasmon_eV": 10.56, "interband_onset_eV": null, "reflectance_percent": {"450 nm": 51, "550 nm": 56, "633 nm": 57, "650 nm": 58}, "permittivity_at_633_nm": {"ε1": -1.3, "ε2": 24}, "dip_in_reflectance": {"wavelength_nm": 420, "reflectance_percent": 49}, "interband_ε2": {"0.5 eV": 79, "0.75 eV": 50, "1 eV": 39, "1.25 eV": 31, "1.5 eV": 28, "2 eV": 23, "3 eV": 18, "5 eV": 11}, "plasmonic_quality_−ε1/ε2_at_633_nm": 0.05, "colour_CIELAB": {"L*": 79, "a*": 0, "b*": 4, "C*": 4}, "sunlight_absorbed_by_an_opaque_piece_percent": 38, "daylight_through_a_10_nm_film_percent": 20, "width_of_hyperbolic_range_eV": 0.0, "absorption_of_a_small_sphere_in_water_um2_per_um3": {"400 to 700 nm": 13, "700 to 1350 nm": 4.7}, "mean_interband_ε2_from_800_to_2500_nm": 42}, "ground_state": {"method": "r²SCAN", "program": "dft", "energy_above_hull_meV_per_atom": 93, "magnetic_order": "ferrimagnetic"}, "notes_on_the_results": {"notes": ["The free electrons' plasma energy is 4.99 eV (4.8 across c and 5.3 along c). The mean ε₁ first rises through zero at 2.64 eV, but with an ε₂ of 18 that is too damped to count as a plasmon. The lowest zero that is sharp, or has little loss, is the plasmon at 10.56 eV.", "The mean ε₂ of the transitions between bands is already over 1 at 0.3 eV, the lowest energy that is looked at, so no onset is given. A clear window, in which it stays under 1 just above the plasmon, is looked for only where the plasmon lies under 5 eV.", "At 633 nm, by axis, ε is −2.1 + 27i across c and 0.23 + 19i along c. Depending on the polarisation, it reflects 60% across c and 52% along c, a contrast of 7 points by the unrounded values.", "The absorption of a small sphere of it in water has no strong, clear peak between 0.5 and 5 eV, but rises to 45 μm² per μm³ by 5 eV. The sphere's plasmon needs ε₁ near −3.5 and a small ε₂.", "From 1.95 eV to 2.85 eV, ε₁ is negative for one polarisation and positive for another, and that is the widest of several such stretches. But to count as hyperbolic it has to be larger in size than ε₂ in both, and no such range is 0.05 eV wide. Within that stretch it comes nearest at 2.40 eV, where ε is −2.6 + 21i across c and 2.1 + 17i along c."]}, "run_times": {"this_property": ["r²SCAN single point with independent-particle optics (4 atoms, 3,872 k-points, 968-point k-mesh for the optics, 69 bands, k·p interpolation between the k-points, spin-polarised): 85 s on 4 vCPUs (AMD EPYC)."]}}